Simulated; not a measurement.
{"formula": "Li3Ca2USe6", "space_group": "C2/m", "property": "Bader charges", "method": {"name": "r²SCAN, with Bader's analysis of the density", "program": "our DFT code", "known_error": "In our tests on over 100 crystals, our DFT code's and VASP's mean charges of an element differed by 0.01 e in the median, and by about 0.3 e at most, in perchlorates, where our DFT code's match a calculation with all the electrons."}, "notes": ["A Bader charge is not an oxidation state: in a salt it's usually smaller, and in an alloy it also counts how the atoms share the space.", "Our own script averages the atoms' charges, and gives any maximum of the density on a bond between two like atoms of a non-metal or metalloid to those atoms.", "The values leave out spin–orbit coupling.", "The remaining notes are on the crystal's structure and ground state.", "A partly filled 5f shell has several states in r²SCAN, and a calculation can end in one that is up to 0.1 eV per atom above the lowest, with another gap and another ranking of the magnetic orders.", "The ground state's moments on uranium are the spins alone, without the orbital moments that spin–orbit coupling brings. The real moments on uranium, and their order, may be quite different, or they may vanish.", "r²SCAN puts the filled 5f levels of uranium too high and the empty ones too low, so the real gap may be much wider than r²SCAN's.", "With spin–orbit coupling a gap in r²SCAN is usually too narrow, so it needn't be nearer the real one than the gap without.", "r²SCAN can choose the wrong magnetic order, or give one to a crystal that really has none."], "caution": "The crystal's structure or ground state is in some doubt; see the notes after the results.", "structure": {"cell": {"a": 7.102, "b": 12.372, "c": 6.859, "beta": 109.79}, "sites": [["Li", "2a", 0, 0, 0], ["Li", "4g", 0, 0.3479, 0], ["Ca", "4h", 0, 0.1683, 0.5], ["U", "2d", 0, 0.5, 0.5], ["Se", "4i", 0.2631, 0, 0.7463], ["Se", "8j", 0.2395, 0.3431, 0.7538]], "relaxed_in": "r²SCAN", "starting_structure": "a calculated one from the Alexandria database"}, "values": {"mean_charges_e": {"Li": 0.91, "Ca": 1.49, "U": 2.02, "Se": -1.29}, "mean_basin_volumes_Å3": {"Li": 4.2, "Ca": 13.6, "U": 19.4, "Se": 37.4}}, "ground_state": {"method": "r²SCAN", "program": "our DFT code", "energy_above_hull_meV_per_atom": 0, "magnetic_order": "antiferromagnetic"}, "notes_on_the_results": {"notes": ["The remaining notes are on the crystal's structure and ground state.", "The ground state's band edges weren't searched for again with spin–orbit coupling, so its gap with that may be too wide."]}, "run_times": {"this_property": ["Our DFT code, r²SCAN single point with Bader charges (24 atoms, 80 k-points, spin-polarised): 58 s on 16 vCPUs (Intel Xeon)."]}}